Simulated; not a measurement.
{"formula": "Hf2N2S", "space_group": "P-3m1", "property": "point defect", "of": {"defect": "interstitial S"}, "method": {"name": "DD-RSH-CAM supercell at one k-point, with the atoms held where r²SCAN left them after a search in PBEsol, and corrected for its size", "program": "VASP 6.6.1, with our DFT code for the band gap and the permittivities, and pydefect 0.10.1 for the correction"}, "notes": ["Charges from 0 to −2 were calculated, in a supercell of 60 atoms whose images lie 9.6 Å apart. There, at one mean-value k-point, away from Γ, VASP relaxed twelve defect structures with PBEsol, and then, with r²SCAN, the best at each charge that the defect held. A relaxation stops, often at its first step in the second functional, once it is predicted to gain under 4 meV more in the first or 8 meV in the second, and that gain is counted. One that runs out of steps may have up to 50 meV left. The size correction (after Kumagai and Oba) uses a static permittivity of 21 to 25 by axis.", "Only its likeliest places were calculated, so a lower one may have been missed. Only the nearest neighbours are listed, so longer bonds may be left out.", "The remaining notes are on the crystal's structure and ground state.", "A real form can lie above another if it is made at high pressure or temperature. DFT can also misrank two forms, as r²SCAN puts rutile above anatase, and hcp Co above bcc.", "The gap in r²SCAN is typically 20 to 30% too narrow, by our tests."], "caution": "The crystal's structure or ground state is in some doubt; see the notes after the results.", "structure": {"cell": {"a": 3.579, "c": 6.418}, "sites": [["Hf", "2d", "1/3", "2/3", 0.2966], ["N", "2d", "1/3", "2/3", 0.6342], ["S", "1a", 0, 0, 0]], "relaxed_in": "r²SCAN", "starting_structure": "a calculated one from the Materials Project"}, "values": {"host_band_gap_eV": 1.89, "stable_charges": [0], "further_charges_may_be_stable": true, "transition_levels": []}, "ground_state": {"method": "r²SCAN", "program": "our DFT code", "energy_above_hull_meV_per_atom": 15, "magnetic_order": "none"}, "notes_on_the_results": {"notes": ["VASP then ran DD-RSH-CAM on one of the defect's structures and on the perfect cell, with the atoms held. Those are the states that were stable in r²SCAN or might become so, and the hybrid hasn't tested any other charge. The valence-band top is the perfect cell's highest level, moved by r²SCAN's step from its k-point to the true top, and the gap of 1.9 eV is DD-RSH-CAM's by our DFT code. These values leave out spin–orbit coupling, which hardly changes the ground state's gap. DD-RSH-CAM's share of exact exchange falls from 100% at short range to 13% at long range, which is the inverse of the crystal's electronic permittivity, and is half way between at 0.3 Å. Where a band edge is made of d levels whose shell isn't full, DD-RSH-CAM's gap can be far too wide: by 1 to 3 eV in the monoxides from MnO to NiO (Liu et al., 2020, J. Phys.: Condens. Matter 32, 015502). In our tests it is 0.7 eV too wide in TiO₂, whose shell is empty, and in LiCoO₂, whose cobalt has no moment, it is 6.5 eV where HSE06 gives 4.2.", "The defect is neutral at every Fermi level, with no level found in the gap. No positive state was found to be stable in the gap. No negative state was found to be stable in the gap.", "Counting from the valence-band top, the study from r²SCAN's energies, in HSE06's gap of 1.8 eV, has no level in the gap.", "At a charge of 0, it has 1 S at 1.95 Å, and one S atom has moved 1.0 Å away from it.", "No run was made at a positive charge, since the search stops where PBEsol shows no level of the defect's own for more holes, so such a state isn't ruled out.", "The remaining notes are on the crystal's structure and ground state.", "The crystal lies 15 meV per atom above another structure of this formula, one built by analogy with a form of Zr₂N₂S, in space group P6_3/mmc."], "on_the_method": {"known_error": "This sort of defect wasn't checked systematically, but donors' levels deeper than 0.1 eV were 0.4 eV from measured ones on average, and anion vacancies' 0.2 eV."}}, "run_times": {"this_property": ["Our DFT code, r²SCAN DFPT permittivity and Born charges with their ground state (5 atoms, 243 k-points, further k-points of its own for the field's response): 20 s on 4 vCPUs (AMD EPYC).", "Our DFT code, RPA@r²SCAN dielectric matrix at one q-point with its ground state (5 atoms, 9 k-points, 639 empty bands, 150 eV screening cutoff): 7 s on 4 vCPUs (AMD EPYC).", "Our DFT code, DD-RSH-CAM single point (5 atoms, 243 k-points): 21 s on 16 vCPUs (AMD EPYC).", "Our DFT code, r²SCAN single point (5 atoms, 196 k-points): 5 s on 4 vCPUs (AMD EPYC).", "Our DFT code, HSE06 single point (5 atoms, 243 k-points): 13 s on 16 vCPUs (AMD EPYC).", "Our DFT code, r²SCAN single point with band energies (5 atoms, 320 k-points, bands at 4 k-points): 5 s on 4 vCPUs (AMD EPYC).", "Our DFT code, r²SCAN DFPT Γ-point phonons, permittivity and Born charges with their ground state (5 atoms, 243 k-points, further k-points of its own for the field's response): 32 s on 4 vCPUs (AMD EPYC).", "pydefect, finite-size charge corrections, 6 runs: 2 s each on 4 vCPUs (AMD EPYC), summing to 12 s.", "Its runs, timed or not, include those on the perfect crystal, and the semilocal search for the defect's structures."]}}